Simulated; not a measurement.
{"material": "amorphous SiO₂/largely crystalline HfO₂ with an oxide layer of 50% Ca and 50% Sm", "family": "dipole layers between amorphous silica and largely crystalline hafnia", "design": {"dopant": "Sm", "codopant": "Ca", "share": 50}, "added_cations_1e14_per_cm2": {"Ca": 3.63, "Sm": 3.63}, "method": "Learned potentials made this structure. NEP89 quenched the two films, and PET-MAD relaxed them, and then, with every mass set to 25 u, melted the middle of the stack at 5000 K, held it at 3200 K for 4.5 ps, cooled it to 1400 K in 9 ps and then to 100 K, and relaxed it. r²SCAN in our DFT code at 500 eV (PAW, Γ point, dipole correction) then relaxed it for up to 12 steps, towards 0.12 eV/Å. Atoms tagged 0 stayed where the potentials put them, and those tagged 2 moved as one body. The undoped stacks' and crystalline oxides' values were calculated beforehand in our DFT code, with the same PAW files. A threshold shift is the vacuum step of a blank, which is the same stack with a layer of HfO₂, less this stack's. The learned potential is poor for open 4f shells, so it melted Y in place of Sm, and only the DFT relaxation tells the two apart. There Sm is trivalent, with its 4f electrons held in the core, so their levels are left out of the gap.", "check_against_measurements": "This method missed its check: for six elements, differences between mean shifts were 0.32 V off, where 0.25 was allowed and predicting no change gives 0.44. That supports a large change's direction, and not its size. The other quantities are unchecked. No measured shift was compared for Ca. No measured shift was compared for Sm.", "limits": "There is no silicon channel, gate metal or fixed charge, and the layer was put at the interface by hand. The potentials have no explicit long-range electrostatics. PET-MAD's energies favour large dipoles more than r²SCAN's do, so it probably exaggerates differences between layers. The slab's free faces can set its gap. The melt's height is fixed by an assumed volume for each oxide, which the added thickness mostly repeats.", "note": "This is one small glass. Its step scatters from glass to glass by 0.6 to 1.2 V, depending on the layer, so only the mean of many is a prediction. A state's shares are as our DFT code divides it among the atoms, and another division would give other shares.", "caution": "Some of these results are doubtful; see the notes after them.", "zero_of_the_shifts": "The blank only adds HfO₂ to HfO₂, which should shift nothing, yet its vacuum step lies 0.26 ± 0.05 V from that of the stack with no layer, for an unknown cause. So the zero of these shifts is unsure by about that much, and those from the blank were mostly more negative than the measured ones.", "threshold_shift_of_all_cells_V": {"mean": -0.645, "standard_error": 0.078, "cells": 128, "mean_from_the_stack_with_no_layer": -0.38}, "r2SCAN": {"vacuum_step_hafnia_less_silica_eV": -1.638, "slab_gap_eV": 3.992, "highest_filled_state_shares": {"O": 0.96, "Si": 0.03, "Hf": 0.0, "Ca": 0.0, "Sm": 0.01}, "lowest_empty_state_shares": {"O": 0.39, "Si": 0.0, "Hf": 0.61, "Ca": 0.0, "Sm": 0.0}, "threshold_shift_V": 0.548, "largest_force_left_eV_per_angstrom": 1.315, "dopants": {"Ca": {"effective_coordination_number": 4.4, "oxygen_bond_angstrom": 2.297, "share_of_its_oxygens_on_Si": 0.56, "share_of_its_oxygens_on_Hf": 0.5}, "Sm": {"effective_coordination_number": 5.26, "oxygen_bond_angstrom": 2.326, "share_of_its_oxygens_on_Si": 0.5, "share_of_its_oxygens_on_Hf": 0.55}}, "Si_O_Si_bridges": 40, "oxygens_on_one_Si": 16, "O_O_bonds": 0}, "structure_from_the_learned_potentials": {"cell_angstrom": [10.5, 10.5, 29.0], "elements": "O O O Si O O Si Si O O O O O O Si O O Si Si O O O Si O O Si Si Si Si O O O Si Si O O O O O O O O O Si O Si O O O O O O Si Si Si O Si O Si O Si O O Si O Si Si O O O O O O O Hf Hf O O O Hf O O O Hf O Hf Hf O O O O Hf O Hf O O Hf O Hf O Hf O O Hf O Hf O O O O O O Hf O O O O Hf Hf Hf O O O O O Hf O Hf O O O Hf Hf Hf O O Hf O Hf O O O O O O O Ca O Ca O O Sm Ca Ca O Sm Sm O O O O Sm", "tags": "010101000100110001111001111100000010100001110011001100111000000011110011212111122111122221111111211112222122122221112211222111121211211221221121111111111111111111", "positions_angstrom": [[1.491, 1.993, 8.73], [2.285, 3.978, 10.263], [9.067, 2.102, 5.225], [6.559, 9.103, 15.083], [9.126, 8.83, 7.382], [3.232, 8.824, 12.611], [10.117, 4.784, 8.106], [3.852, 3.66, 6.394], [1.049, 8.034, 7.449], [2.766, 2.913, 13.085], [8.272, 7.332, 5.382], [5.706, 0.946, 7.952], [7.611, 2.306, 9.451], [0.283, 10.165, 8.816], [5.2, 6.271, 7.008], [8.322, 10.027, 5.187], [3.523, 3.583, 7.954], [0.8, 0.906, 9.743], [2.502, 7.593, 11.786], [8.382, 3.691, 11.482], [10.062, 10.107, 14.865], [2.605, 4.09, 5.481], [10.39, 8.672, 8.385], [1.837, 0.322, 10.806], [8.928, 6.556, 11.696], [8.949, 2.95, 10.125], [8.971, 9.977, 13.649], [9.048, 4.98, 12.338], [1.323, 4.971, 5.856], [8.034, 4.657, 5.578], [4.728, 7.453, 6.002], [4.507, 6.543, 8.456], [7.152, 0.854, 8.703], [3.943, 8.838, 6.298], [5.105, 8.609, 10.01], [4.949, 4.838, 6.304], [9.767, 4.36, 9.614], [9.481, 3.463, 7.402], [6.614, 1.457, 5.506], [8.233, 0.871, 7.484], [0.058, 4.29, 5.116], [7.272, 10.163, 9.707], [2.704, 7.784, 10.163], [3.961, 7.918, 9.14], [1.112, 4.947, 7.484], [1.286, 8.006, 5.836], [10.028, 1.767, 10.371], [3.954, 1.936, 9.842], [4.82, 10.1, 5.871], [6.773, 6.34, 7.269], [8.149, 4.825, 13.634], [9.824, 7.959, 9.78], [9.26, 3.594, 5.785], [5.319, 1.043, 6.361], [2.829, 2.845, 9.207], [4.875, 2.432, 14.557], [3.849, 1.781, 13.498], [9.29, 6.03, 7.467], [9.034, 8.709, 5.758], [0.013, 8.662, 5.108], [8.076, 6.075, 6.385], [2.578, 8.879, 5.448], [1.52, 6.485, 5.359], [8.101, 0.973, 5.861], [9.432, 9.24, 12.195], [3.556, 9.476, 14.123], [9.909, 7.871, 11.47], [0.898, 7.586, 11.968], [3.565, 8.89, 7.877], [4.25, 2.17, 5.965], [3.003, 6.154, 12.274], [8.416, 1.029, 13.623], [6.878, 5.342, 23.185], [10.281, 3.43, 15.983], [4.166, 5.579, 23.285], [9.585, 8.808, 19.59], [6.776, 3.671, 16.003], [3.188, 0.362, 18.801], [6.228, 7.662, 15.763], [4.282, 1.676, 23.325], [8.19, 0.228, 23.327], [4.849, 1.246, 12.36], [7.627, 4.047, 20.131], [1.495, 6.999, 18.599], [8.54, 10.227, 18.62], [6.947, 7.27, 22.499], [1.384, 3.535, 21.716], [5.244, 7.292, 23.718], [10.463, 3.46, 23.304], [10.168, 3.417, 19.083], [0.407, 1.346, 17.534], [6.822, 3.622, 18.25], [0.342, 8.55, 17.884], [9.71, 1.446, 19.328], [8.351, 1.274, 20.925], [4.037, 5.307, 15.158], [9.54, 9.05, 23.12], [2.532, 6.456, 20.317], [4.064, 5.361, 19.461], [5.015, 7.121, 19.381], [6.688, 0.338, 17.975], [8.006, 8.028, 23.892], [8.293, 6.152, 21.354], [9.156, 5.079, 22.879], [5.673, 1.926, 21.892], [4.727, 3.761, 16.042], [2.696, 2.086, 22.243], [4.876, 5.366, 21.47], [0.463, 10.348, 19.957], [2.312, 4.992, 22.722], [2.96, 10.468, 23.484], [8.465, 8.983, 21.41], [6.368, 3.848, 21.737], [0.194, 5.574, 17.914], [3.268, 9.471, 21.162], [2.484, 3.566, 19.819], [10.239, 6.739, 23.365], [4.155, 8.906, 22.954], [3.773, 2.222, 18.857], [4.453, 9.092, 19.479], [4.613, 3.627, 23.799], [5.474, 10.487, 23.445], [8.001, 3.266, 22.783], [8.427, 7.332, 19.023], [0.159, 7.139, 20.162], [9.185, 5.49, 19.544], [2.971, 2.975, 17.162], [9.367, 1.771, 22.662], [5.175, 3.519, 19.754], [0.188, 0.322, 23.272], [5.29, 5.039, 17.706], [2.041, 4.425, 12.112], [6.81, 0.086, 21.819], [0.935, 3.673, 17.548], [8.102, 2.026, 17.905], [2.859, 7.32, 23.18], [1.669, 0.19, 21.751], [2.803, 5.686, 17.771], [1.275, 6.797, 21.973], [5.78, 8.74, 21.552], [0.332, 1.883, 21.183], [10.494, 4.982, 21.283], [0.817, 8.766, 22.088], [5.853, 0.188, 19.867], [7.751, 8.923, 13.997], [8.038, 5.152, 17.861], [7.257, 8.095, 9.613], [2.863, 8.709, 15.362], [8.651, 4.994, 15.739], [3.01, 0.511, 14.143], [0.141, 4.717, 12.506], [3.998, 0.104, 10.757], [6.704, 7.083, 17.878], [6.909, 2.658, 13.294], [5.433, 2.016, 17.652], [9.25, 1.392, 15.876], [1.746, 10.0, 17.194], [5.165, 9.499, 14.295], [7.113, 10.372, 16.009], [2.971, 8.363, 18.104], [5.568, 9.192, 17.8], [4.052, 7.058, 16.337]]}, "structure_after_r2SCAN": {"cell_angstrom": [10.5, 10.5, 29.0], "elements": "O O O Si O O Si Si O O O O O O Si O O Si Si O O O Si O O Si Si Si Si O O O Si Si O O O O O O O O O Si O Si O O O O O O Si Si Si O Si O Si O Si O O Si O Si Si O O O O O O O Hf Hf O O O Hf O O O Hf O Hf Hf O O O O Hf O Hf O O Hf O Hf O Hf O O Hf O Hf O O O O O O Hf O O O O Hf Hf Hf O O O O O Hf O Hf O O O Hf Hf Hf O O Hf O Hf O O O O O O O Ca O Ca O O Sm Ca Ca O Sm Sm O O O O Sm", "tags": "010101000100110001111001111100000010100001110011001100111000000011110011212111122111122221111111211112222122122221112211222111121211211221221121111111111111111111", "positions_angstrom": [[1.491, 1.993, 8.73], [2.102, 4.081, 10.2], [9.067, 2.102, 5.225], [6.644, 8.676, 14.861], [9.126, 8.83, 7.382], [3.235, 8.663, 12.588], [10.117, 4.784, 8.106], [3.852, 3.66, 6.394], [1.049, 8.034, 7.449], [2.842, 2.646, 12.942], [8.272, 7.332, 5.382], [5.706, 0.946, 7.952], [7.585, 2.342, 9.412], [0.226, 10.17, 8.846], [5.2, 6.271, 7.008], [8.322, 10.027, 5.187], [3.523, 3.583, 7.954], [0.739, 0.927, 9.734], [2.516, 7.454, 11.747], [8.394, 3.657, 11.502], [9.89, 9.614, 14.56], [2.605, 4.09, 5.481], [10.39, 8.672, 8.385], [1.748, 0.351, 10.826], [9.008, 6.44, 11.696], [8.914, 2.97, 10.093], [8.87, 9.772, 13.342], [9.125, 4.892, 12.354], [1.323, 4.971, 5.856], [8.034, 4.657, 5.578], [4.728, 7.453, 6.002], [4.507, 6.543, 8.456], [7.152, 0.854, 8.703], [3.943, 8.838, 6.298], [5.035, 8.546, 10.105], [4.949, 4.838, 6.304], [9.744, 4.364, 9.615], [9.481, 3.463, 7.402], [6.614, 1.457, 5.506], [8.233, 0.871, 7.484], [0.058, 4.29, 5.116], [7.179, 10.245, 9.79], [2.674, 7.691, 10.133], [3.963, 7.879, 9.137], [1.112, 4.947, 7.484], [1.286, 8.006, 5.836], [9.984, 1.784, 10.355], [3.924, 2.222, 10.01], [4.82, 10.1, 5.871], [6.773, 6.34, 7.269], [8.285, 4.758, 13.693], [10.05, 7.772, 9.709], [9.26, 3.594, 5.785], [5.319, 1.043, 6.361], [2.761, 2.947, 9.211], [4.976, 2.214, 14.367], [3.903, 1.501, 13.4], [9.29, 6.03, 7.467], [9.034, 8.709, 5.758], [0.013, 8.662, 5.108], [8.076, 6.075, 6.385], [2.578, 8.879, 5.448], [1.52, 6.485, 5.359], [8.101, 0.973, 5.861], [9.317, 9.078, 11.876], [3.494, 9.217, 14.112], [10.012, 7.696, 11.325], [0.925, 7.516, 12.029], [3.565, 8.89, 7.877], [4.25, 2.17, 5.965], [3.017, 6.011, 12.246], [8.422, 0.834, 13.401], [7.061, 4.637, 23.047], [10.505, 2.914, 15.824], [4.349, 4.874, 23.147], [9.736, 8.096, 19.416], [7.018, 3.082, 15.814], [3.414, -0.199, 18.832], [6.646, 7.209, 15.502], [4.466, 0.972, 23.186], [8.373, -0.477, 23.189], [4.831, 0.778, 12.308], [7.792, 3.354, 19.992], [1.714, 6.312, 18.469], [8.718, 9.54, 18.424], [7.131, 6.565, 22.361], [1.567, 2.83, 21.578], [5.428, 6.587, 23.58], [10.647, 2.755, 23.166], [10.27, 2.762, 18.993], [0.543, 0.867, 17.419], [7.023, 2.957, 18.103], [0.477, 7.772, 17.729], [9.846, 0.784, 19.209], [8.523, 0.576, 20.795], [4.369, 5.005, 15.037], [9.724, 8.345, 22.982], [2.746, 5.782, 20.188], [4.321, 4.792, 19.32], [5.305, 6.507, 19.254], [6.848, -0.328, 17.806], [8.19, 7.323, 23.754], [8.476, 5.448, 21.216], [9.339, 4.374, 22.741], [5.856, 1.221, 21.754], [4.868, 3.428, 15.943], [2.88, 1.381, 22.105], [5.059, 4.662, 21.332], [0.674, 9.661, 19.68], [2.495, 4.287, 22.584], [3.144, 9.764, 23.346], [8.648, 8.278, 21.272], [6.551, 3.143, 21.599], [0.438, 4.872, 17.802], [3.443, 8.745, 21.03], [2.562, 2.891, 19.627], [10.422, 6.034, 23.227], [4.339, 8.201, 22.816], [3.956, 1.652, 18.698], [4.676, 8.444, 19.398], [4.796, 2.922, 23.661], [5.657, 9.782, 23.307], [8.184, 2.562, 22.645], [8.575, 6.638, 18.871], [0.336, 6.45, 20.025], [9.382, 4.793, 19.432], [3.174, 2.457, 16.995], [9.55, 1.066, 22.524], [5.33, 2.87, 19.626], [0.371, -0.383, 23.134], [5.584, 4.408, 17.627], [2.094, 4.256, 12.105], [6.993, -0.618, 21.681], [1.103, 2.957, 17.459], [8.258, 1.342, 17.803], [3.042, 6.615, 23.042], [1.853, -0.515, 21.613], [3.154, 5.192, 17.612], [1.459, 6.092, 21.835], [5.964, 8.036, 21.413], [0.514, 1.156, 21.041], [10.688, 4.289, 21.155], [1.001, 8.061, 21.95], [6.122, -0.566, 19.711], [7.457, 8.828, 13.44], [8.271, 4.46, 17.731], [7.004, 8.526, 11.181], [2.722, 8.431, 15.298], [9.068, 4.605, 15.709], [3.117, 0.288, 14.223], [0.213, 4.579, 12.544], [3.916, 0.135, 10.447], [6.914, 6.393, 17.633], [7.047, 2.651, 13.392], [5.639, 1.351, 17.539], [9.258, 0.996, 15.677], [1.812, 9.462, 17.306], [5.051, 8.872, 14.478], [7.23, 9.889, 15.788], [3.139, 7.789, 18.098], [5.64, 8.556, 17.557], [4.272, 6.933, 16.127]]}, "notes_on_the_results": {"known_limit": "Where our DFT code holds a lanthanide's 4f shell in the core, it uses pslibrary's PAW files with an added f projector. That projector was set by agreement with VASP, so a repeat in VASP isn't wholly independent. "}, "run_times": ["melt and quench of 2 cells with the learned potential PET-MAD, 64 runs (162 atoms): 2,143 to 5,808 s each on 4 vCPUs (AMD EPYC, Intel Xeon).", "r²SCAN relaxation in our DFT code, 128 runs (162 atoms): 126 to 911 s each on 16 vCPUs (AMD EPYC, Intel Xeon).", "HSE06 single point in our DFT code, 4 runs (162 atoms): 661 to 1,191 s each on 16 vCPUs (AMD EPYC, Intel Xeon)."]}